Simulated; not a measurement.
{"material": "monolayer HfSe₂ on NbN(100)", "family": "contacts to monolayer semiconductors", "design": {"channel": "HfSe2", "contact": "NbN", "face": null}, "system": "monolayer HfSe₂ on NbN(100)", "channel": "HfSe₂", "contact": "NbN", "contact_structure": "rock salt", "contact_face": "(100)", "method": "One unstrained sheet on a slab of the contact, relaxed in r²SCAN+rVV10 by our DFT code, with 0.1 eV of Gaussian smearing, from a structure that the learned potential PET-MAD had chosen and relaxed. The free sheet's HSE06 band edges, with spin–orbit shifts from r²SCAN in VASP, are placed by the electrostatic potential at the sheet's innermost atoms. The values are the cells' weighted mean.", "check_against_measurements": {"summary": "Against published spectra of 18 monolayers on clean conductors (such as those of Bruix et al.), hole barriers were 0.20 eV off (root mean square, and 0.64 at worst), and the change from one channel to another 0.13 eV off, while three monolayer transistors' electron barriers (Xing et al. and Liu et al.) were 0.16 to 0.63 eV under the calculated ones. The change from one contact to another is much less sure: in those spectra it was 0.23 eV off, no better than predicting no change (0.20), and in devices, mostly of thicker flakes that were calculated as one sheet, it was 0.34 eV off against 0.42, a gain that rests on one laboratory's series, with only 5 of 14 large calculated changes measured at half their size or more. One more measured contact gave no result, as its relaxation didn't settle. A later comparison, with one spectrum each of MoSSe, WSSe, PtTe₂, phosphorene, arsenene and PbI₂ (such as that of Sakano et al.), was worse: their hole barriers were 0.38 eV off (0.73 for phosphorene), and a change of channel 0.41 eV, against 0.73 for predicting none. Beyond those, only the dichalcogenides of Mo and W, PtSe₂, InSe and GaSe were compared. The other properties, the metallic compounds and most of the other contacts weren't.", "properties": {"electron barrier": {"bar": "missed, with an error of 0.23 eV in a change of contact in spectra, against 0.20 for predicting no change, though it met the bar in devices and, over all the spectra, for a change of channel", "least_change_taken_as_resolved": "0.45 eV"}, "hole barrier": {"bar": "missed, with an error of 0.23 eV in a change of contact in spectra, against 0.20 for predicting no change, though it met the bar in devices and, over all the spectra, for a change of channel", "least_change_taken_as_resolved": "0.45 eV"}}, "failed": {"a barrier's change between two contacts, against spectra": "an error in a change of 0.23 eV, against a bar of 0.40 and 0.20 for predicting no change, though it beat that against devices"}}, "limits": "This is an ideal, clean and static contact to an undoped sheet, unlike a metal that is evaporated straight onto one. The free sheet's edges are moved rigidly, which leaves out the contact's screening of the gap and the mixing of their states. Barriers read from transistors can be far lower. Only pure Fe, Co and Ni have spin, and no charge density wave is looked for, though a contact's free top layer can relax into one. The sheet can shift one thin slab's work function by up to about 0.3 eV.", "caution": "Some of these results are doubtful; see the notes after them.", "definitions": "The electron barrier is the sheet's conduction edge less the Fermi level, and the hole barrier the Fermi level less its valence edge. The spacing is between the two facing planes of atoms. The work of separation parts the two without letting either relax.", "free_sheet": {"structure": "1T", "lattice_A": [3.754, 3.754], "ionisation_energy_eV": 5.908, "electron_affinity_eV": 4.772}, "values": {"electron_barrier_eV": 0.163, "hole_barrier_eV": 0.973, "work_function_of_slab_underside_eV": 3.221, "vacuum_level_change_on_adding_sheet_eV": 1.527, "rigid_work_of_separation_J_per_m2": 1.354, "spacing_between_outer_planes_A": 2.718}, "cells": [{"contact_thickness": "4 planes", "contact_strains": [0.0444, 0.0049], "area_A2": 61.04, "weight": 0.5, "values": {"electron_barrier_eV": 0.166, "hole_barrier_eV": 0.97, "work_function_of_slab_underside_eV": 3.218, "vacuum_level_change_on_adding_sheet_eV": 1.527, "rigid_work_of_separation_J_per_m2": 1.374, "spacing_between_outer_planes_A": 2.708}, "largest_force_eV_per_A": 0.039, "structure_from_learned_potential": {"cell_A": [[-0.0, 6.503, 0.0], [-9.386, -3.251, 0.0], [0.0, 0.0, 26.643]], "symbols": ["Hf", "Se", "Se", "Hf", "Se", "Se", "Hf", "Se", "Se", "Hf", "Se", "Se", "Hf", "Se", "Se", "Nb", "Nb", "Nb", "Nb", "Nb", "Nb", "N", "N", "N", "N", "N", "N", "Nb", "Nb", "Nb", "Nb", "Nb", "Nb", "N", "N", "N", "N", "N", "N", "Nb", "Nb", "Nb", "Nb", "Nb", "Nb", "N", "N", "N", "N", "N", "N", "Nb", "Nb", "Nb", "Nb", "Nb", "Nb", "N", "N", "N", "N", "N", "N"], "positions_A": [[-9.402, 5.298, 18.055], [-9.402, 7.445, 19.626], [-7.467, 6.397, 16.493], [-5.632, 5.296, 18.097], [-5.642, 7.463, 19.643], [-3.717, 6.388, 16.485], [-7.529, 8.549, 18.114], [-7.536, 10.734, 19.622], [-5.702, 9.637, 16.485], [-1.889, 5.299, 18.114], [-1.879, 7.483, 19.622], [-0.016, 6.369, 16.478], [-3.788, 8.548, 18.1], [-3.775, 10.716, 19.643], [-1.954, 9.648, 16.493], [-0.004, -0.162, 13.65], [-3.313, -0.096, 13.65], [-6.447, -0.102, 13.616], [-0.008, 3.185, 13.565], [-2.946, 3.156, 13.619], [-6.082, 3.152, 13.651], [-7.848, -1.761, 13.767], [-1.543, 1.492, 13.768], [-4.685, 1.529, 13.794], [-7.816, 1.557, 13.792], [-1.574, 4.81, 13.793], [-4.702, 4.776, 13.794], [-7.822, 1.626, 11.652], [-1.564, 4.877, 11.652], [-4.693, 4.877, 11.652], [-7.822, -1.626, 11.652], [-1.564, 1.626, 11.652], [-4.693, 1.626, 11.652], [-6.257, 3.252, 11.466], [0.0, 0.0, 11.466], [-3.129, 0.0, 11.466], [-6.257, 0.0, 11.466], [0.0, 3.252, 11.466], [-3.129, 3.252, 11.466], [-6.257, 0.0, 9.176], [0.0, 3.252, 9.176], [-3.129, 3.252, 9.176], [-6.257, 3.252, 9.176], [0.0, 0.0, 9.176], [-3.129, 0.0, 9.176], [-4.693, 1.626, 9.36], [-7.822, 1.626, 9.36], [-1.564, 4.877, 9.36], [-4.693, -1.626, 9.36], [-7.822, -1.626, 9.36], [-1.564, 1.626, 9.36], [-4.693, -1.626, 7.26], [-7.822, -1.626, 7.26], [-1.564, 1.626, 7.26], [-4.693, 1.626, 7.26], [-7.822, 1.626, 7.26], [-1.564, 4.877, 7.26], [-3.129, 0.0, 7.0], [-6.257, 0.0, 7.0], [0.0, 3.252, 7.0], [-3.129, 3.252, 7.0], [-6.257, 3.252, 7.0], [0.0, 6.503, 7.0]]}, "structure_after_dft": {"cell_A": [[-0.0, 6.503, 0.0], [-9.386, -3.251, 0.0], [0.0, 0.0, 26.643]], "symbols": ["Hf", "Se", "Se", "Hf", "Se", "Se", "Hf", "Se", "Se", "Hf", "Se", "Se", "Hf", "Se", "Se", "Nb", "Nb", "Nb", "Nb", "Nb", "Nb", "N", "N", "N", "N", "N", "N", "Nb", "Nb", "Nb", "Nb", "Nb", "Nb", "N", "N", "N", "N", "N", "N", "Nb", "Nb", "Nb", "Nb", "Nb", "Nb", "N", "N", "N", "N", "N", "N", "Nb", "Nb", "Nb", "Nb", "Nb", "Nb", "N", "N", "N", "N", "N", "N"], "positions_A": [[-9.408, 5.411, 17.99], [-9.411, 7.548, 19.577], [-7.489, 6.515, 16.423], [-5.656, 5.405, 18.055], [-5.65, 7.571, 19.595], [-3.741, 6.491, 16.465], [-7.535, 8.657, 18.074], [-7.554, 10.842, 19.572], [-5.69, 9.737, 16.464], [-1.898, 5.409, 18.077], [-1.882, 7.592, 19.575], [-0.024, 6.472, 16.453], [-3.778, 8.657, 18.063], [-3.79, 10.826, 19.596], [-1.95, 9.767, 16.432], [-0.018, 0.065, 13.686], [-3.421, -0.049, 13.693], [-6.561, -0.056, 13.68], [0.006, 3.236, 13.628], [-2.821, 3.227, 13.683], [-5.977, 3.217, 13.692], [-7.841, -1.757, 13.814], [-1.564, 1.516, 13.814], [-4.698, 1.587, 13.816], [-7.832, 1.727, 13.758], [-1.548, 4.986, 13.776], [-4.694, 4.834, 13.831], [-7.822, 1.626, 11.656], [-1.564, 4.877, 11.656], [-4.693, 4.877, 11.656], [-7.822, -1.626, 11.656], [-1.564, 1.626, 11.656], [-4.693, 1.626, 11.656], [-6.257, 3.252, 11.508], [0.0, 0.0, 11.508], [-3.129, 0.0, 11.508], [-6.257, 0.0, 11.508], [0.0, 3.252, 11.508], [-3.129, 3.252, 11.508], [-6.257, 0.0, 9.253], [0.0, 3.252, 9.253], [-3.129, 3.252, 9.253], [-6.257, 3.252, 9.253], [0.0, 0.0, 9.253], [-3.129, 0.0, 9.253], [-4.693, 1.626, 9.395], [-7.822, 1.626, 9.395], [-1.564, 4.877, 9.395], [-4.693, -1.626, 9.395], [-7.822, -1.626, 9.395], [-1.564, 1.626, 9.395], [-4.693, -1.626, 7.308], [-7.822, -1.626, 7.308], [-1.564, 1.626, 7.308], [-4.693, 1.626, 7.308], [-7.822, 1.626, 7.308], [-1.564, 4.877, 7.308], [-3.129, 0.0, 6.996], [-6.257, 0.0, 6.996], [0.0, 3.252, 6.996], [-3.129, 3.252, 6.996], [-6.257, 3.252, 6.996], [0.0, 6.503, 6.996]]}}, {"contact_thickness": "5 planes", "contact_strains": [0.0444, 0.0049], "area_A2": 61.04, "weight": 0.5, "values": {"electron_barrier_eV": 0.161, "hole_barrier_eV": 0.976, "work_function_of_slab_underside_eV": 3.223, "vacuum_level_change_on_adding_sheet_eV": 1.527, "rigid_work_of_separation_J_per_m2": 1.333, "spacing_between_outer_planes_A": 2.729}, "largest_force_eV_per_A": 0.028, "structure_from_learned_potential": {"cell_A": [[-0.0, 6.503, 0.0], [-9.386, -3.251, 0.0], [0.0, 0.0, 28.814]], "symbols": ["Hf", "Se", "Se", "Hf", "Se", "Se", "Hf", "Se", "Se", "Hf", "Se", "Se", "Hf", "Se", "Se", "Nb", "Nb", "Nb", "Nb", "Nb", "Nb", "N", "N", "N", "N", "N", "N", "Nb", "Nb", "Nb", "Nb", "Nb", "Nb", "N", "N", "N", "N", "N", "N", "Nb", "Nb", "Nb", "Nb", "Nb", "Nb", "N", "N", "N", "N", "N", "N", "Nb", "Nb", "Nb", "Nb", "Nb", "Nb", "N", "N", "N", "N", "N", "N", "Nb", "Nb", "Nb", "Nb", "Nb", "Nb", "N", "N", "N", "N", "N", "N"], "positions_A": [[-10.967, 2.15, 20.296], [-10.967, 4.336, 21.804], [-9.123, 3.242, 18.653], [-7.224, 2.158, 20.284], [-7.222, 4.333, 21.805], [-5.394, 3.235, 18.651], [-9.092, 5.409, 20.256], [-9.083, 7.565, 21.814], [-7.16, 6.507, 18.656], [-3.457, 2.143, 20.251], [-3.467, 4.303, 21.806], [-1.582, 3.257, 18.667], [-5.328, 5.397, 20.274], [-5.325, 7.576, 21.798], [-3.43, 6.468, 18.65], [0.058, 0.222, 15.834], [-3.21, -0.222, 15.832], [-6.542, 0.039, 15.832], [-0.024, 3.266, 15.77], [-3.096, 3.216, 15.772], [-5.972, 3.183, 15.833], [-7.822, -1.613, 15.954], [-1.577, 1.623, 15.922], [-4.669, 1.514, 15.915], [-7.836, 1.714, 15.909], [-1.552, 4.872, 15.91], [-4.695, 4.84, 15.948], [-7.822, 1.626, 13.717], [-1.564, 4.877, 13.717], [-4.693, 4.877, 13.717], [-7.822, -1.626, 13.717], [-1.564, 1.626, 13.717], [-4.693, 1.626, 13.717], [-6.257, 3.252, 13.776], [0.0, 0.0, 13.776], [-3.129, 0.0, 13.776], [-6.257, 0.0, 13.776], [0.0, 3.252, 13.776], [-3.129, 3.252, 13.776], [-6.257, 0.0, 11.648], [0.0, 3.252, 11.648], [-3.129, 3.252, 11.648], [-6.257, 3.252, 11.648], [0.0, 0.0, 11.648], [-3.129, 0.0, 11.648], [-4.693, 1.626, 11.443], [-7.822, 1.626, 11.443], [-1.564, 4.877, 11.443], [-4.693, -1.626, 11.443], [-7.822, -1.626, 11.443], [-1.564, 1.626, 11.443], [-4.693, -1.626, 9.181], [-7.822, -1.626, 9.181], [-1.564, 1.626, 9.181], [-4.693, 1.626, 9.181], [-7.822, 1.626, 9.181], [-1.564, 4.877, 9.181], [-3.129, 0.0, 9.401], [-6.257, 0.0, 9.401], [0.0, 3.252, 9.401], [-3.129, 3.252, 9.401], [-6.257, 3.252, 9.401], [0.0, 6.503, 9.401], [-3.129, 3.252, 7.275], [-6.257, 3.252, 7.275], [0.0, 0.0, 7.275], [-3.129, 0.0, 7.275], [-6.257, 0.0, 7.275], [0.0, 3.252, 7.275], [-1.564, 4.877, 7.0], [-4.693, -1.626, 7.0], [-7.822, -1.626, 7.0], [-1.564, 1.626, 7.0], [-4.693, 1.626, 7.0], [-7.822, 1.626, 7.0]]}, "structure_after_dft": {"cell_A": [[-0.0, 6.503, 0.0], [-9.386, -3.251, 0.0], [0.0, 0.0, 28.814]], "symbols": ["Hf", "Se", "Se", "Hf", "Se", "Se", "Hf", "Se", "Se", "Hf", "Se", "Se", "Hf", "Se", "Se", "Nb", "Nb", "Nb", "Nb", "Nb", "Nb", "N", "N", "N", "N", "N", "N", "Nb", "Nb", "Nb", "Nb", "Nb", "Nb", "N", "N", "N", "N", "N", "N", "Nb", "Nb", "Nb", "Nb", "Nb", "Nb", "N", "N", "N", "N", "N", "N", "Nb", "Nb", "Nb", "Nb", "Nb", "Nb", "N", "N", "N", "N", "N", "N", "Nb", "Nb", "Nb", "Nb", "Nb", "Nb", "N", "N", "N", "N", "N", "N"], "positions_A": [[-10.966, 2.163, 20.237], [-10.969, 4.353, 21.742], [-9.116, 3.254, 18.615], [-7.22, 2.182, 20.233], [-7.23, 4.359, 21.741], [-5.377, 3.267, 18.61], [-9.106, 5.43, 20.187], [-9.086, 7.581, 21.755], [-7.175, 6.531, 18.611], [-3.441, 2.172, 20.185], [-3.467, 4.324, 21.75], [-1.581, 3.284, 18.576], [-5.327, 5.428, 20.226], [-5.321, 7.603, 21.739], [-3.428, 6.496, 18.612], [0.131, 0.107, 15.828], [-3.258, -0.11, 15.828], [-6.579, 0.027, 15.85], [0.04, 3.285, 15.787], [-3.156, 3.227, 15.788], [-5.934, 3.232, 15.851], [-7.795, -1.684, 15.965], [-1.552, 1.575, 15.881], [-4.699, 1.493, 15.946], [-7.811, 1.771, 15.944], [-1.567, 4.938, 15.882], [-4.717, 4.939, 15.964], [-7.822, 1.626, 13.751], [-1.564, 4.877, 13.751], [-4.693, 4.877, 13.751], [-7.822, -1.626, 13.751], [-1.564, 1.626, 13.751], [-4.693, 1.626, 13.751], [-6.257, 3.252, 13.753], [0.0, 0.0, 13.753], [-3.129, 0.0, 13.753], [-6.257, 0.0, 13.753], [0.0, 3.252, 13.753], [-3.129, 3.252, 13.753], [-6.257, 0.0, 11.628], [0.0, 3.252, 11.628], [-3.129, 3.252, 11.628], [-6.257, 3.252, 11.628], [0.0, 0.0, 11.628], [-3.129, 0.0, 11.628], [-4.693, 1.626, 11.515], [-7.822, 1.626, 11.515], [-1.564, 4.877, 11.515], [-4.693, -1.626, 11.515], [-7.822, -1.626, 11.515], [-1.564, 1.626, 11.515], [-4.693, -1.626, 9.308], [-7.822, -1.626, 9.308], [-1.564, 1.626, 9.308], [-4.693, 1.626, 9.308], [-7.822, 1.626, 9.308], [-1.564, 4.877, 9.308], [-3.129, 0.0, 9.44], [-6.257, 0.0, 9.44], [0.0, 3.252, 9.44], [-3.129, 3.252, 9.44], [-6.257, 3.252, 9.44], [0.0, 6.503, 9.44], [-3.129, 3.252, 7.362], [-6.257, 3.252, 7.362], [0.0, 0.0, 7.362], [-3.129, 0.0, 7.362], [-6.257, 0.0, 7.362], [0.0, 3.252, 7.362], [-1.564, 4.877, 7.04], [-4.693, -1.626, 7.04], [-7.822, -1.626, 7.04], [-1.564, 1.626, 7.04], [-4.693, 1.626, 7.04], [-7.822, 1.626, 7.04]]}}], "notes_on_the_results": {"notes": ["in the slab's own method the sheet's conduction edge lies at −0.01 eV from the Fermi level, so with 0.1 eV of smearing electrons enter that band and hold the Fermi level there; the electron barrier uses HSE06's edge with its spin–orbit shift, which lies at +0.17 eV from that one", "the sheet is chemically bound, by over 1 J/m², so mixed states may lie in its gap, and the barriers only say where the free sheet's edges would lie"]}, "run_times": ["starting structure from the learned potential PET-MAD, 2 runs (63 to 75 atoms): 57 to 64 s each on 16 vCPUs (AMD EPYC).", "r²SCAN+rVV10 relaxation in our DFT code, 2 runs (63 to 75 atoms): 339 to 658 s each on 16 vCPUs (AMD EPYC, Intel Xeon).", "r²SCAN+rVV10 single point in our DFT code (63 atoms): 110 s on 16 vCPUs (AMD EPYC).", "r²SCAN+rVV10 single points on the whole and its two parts in our DFT code, 2 runs (63 to 75 atoms): 120 to 236 s each on 16 vCPUs (AMD EPYC, Intel Xeon).", "r²SCAN+rVV10 single point in our DFT code (75 atoms): 85 s on 60 vCPUs (AMD EPYC)."]}